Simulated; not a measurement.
{"formula": "AgAsS", "space_group": "Pnma", "property": "surface energy and band edges", "of": {"face": "(1 0 1)", "termination": "Ag, with S at 1.53 Å, Ag at 1.78 Å and As2S at 3.22 Å beneath it as cut"}, "method": {"name": "r²SCAN on a slab", "program": "dft"}, "notes": ["The cut isn't flat, but goes round some atoms.", "The cut breaks 7.7 Ag–As (2.59 Å) and 3.8 Ag–S (2.53 Å) bonds per nm², for the two new faces together.", "The slab is bare and stoichiometric. A learned potential (PET-OMat) chose its cut and starting positions, from which r²SCAN relaxed it.", "The remaining notes are on the crystal's structure and ground state.", "r²SCAN puts Cu's and Ag's filled d levels too high, so such a compound's gap is typically 0.6 to 1.1 eV too narrow, and can close."], "caution": "Some of these results are doubtful; see the notes after them.", "structure": {"cell": {"a": 12.029, "b": 3.863, "c": 6.048}, "sites": [["Ag", "4c", 0.1651, 0.25, 0.066], ["As", "4c", 0.0105, 0.25, 0.3648], ["S", "4c", 0.3431, 0.25, 0.2902]], "relaxed_in": "r²SCAN", "starting_structure": "a calculated one from the Materials Project", "slab": {"atoms": 24, "thickness_A": 10.8, "surface_cell": {"a": 3.86, "b": 13.46, "gamma": 90.0}}}, "values": {"surface_energy_J_per_m2": null, "ionisation_energy_eV": null, "electron_affinity_eV": null}, "ground_state": {"method": "r²SCAN", "program": "dft", "energy_above_hull_meV_per_atom": 17, "magnetic_order": "none"}, "notes_on_the_results": {"notes": ["More than 3.5 Å below the face, neighbouring atoms move 0.6 Å against each other as the slab relaxes, so it may no longer be a piece of this crystal. So its figures are unreliable, and none is given as a value."], "on_the_method": {"known_error": "None applies, since it gives no value."}}, "run_times": {"this_property": ["The learned potential PET-OMat, first guess at the structure, which DFT may not use (12 atoms): 12 s on 4 vCPUs (AMD EPYC).", "The learned potential PET-OMat, screening and relaxations of candidate slabs, 3 runs (at most 128 atoms): from 1.8 min (1 face) to 6.3 min (13 faces) on 16 vCPUs (AMD EPYC), summing to 10 min.", "r²SCAN relaxation in a fixed cell (12 atoms, 24 k-points, cell with vacuum, 6 steps): 29 s on 4 vCPUs (AMD EPYC).", "r²SCAN relaxation in a fixed cell, 12 runs (cell with vacuum): from 23 s (24 atoms, 30 k-points, 2 steps) to 2.3 min (60 atoms, 18 k-points, 7 steps) on 16 vCPUs (AMD EPYC), summing to 11 min.", "r²SCAN single point, 5 runs: from 13 s (12 atoms, 15 k-points, cell with vacuum) to 49 s (24 atoms, 40 k-points, cell with vacuum) on 4 vCPUs (AMD EPYC), summing to 2.4 min.", "r²SCAN single point, 11 runs: from 14 s (36 atoms, 8 k-points, cell with vacuum) to 1.9 min (60 atoms, 45 k-points, cell with vacuum) on 16 vCPUs (AMD EPYC), summing to 8.5 min.", "r²SCAN single point with band energies, 3 runs (cell with vacuum): from 31 s (24 atoms, 40 k-points, bands at 26 k-points) to 3.1 min (60 atoms, 45 k-points, bands at 14 k-points) on 16 vCPUs (AMD EPYC), summing to 5.3 min.", "r²SCAN single point with band energies (12 atoms, 64 k-points, bands at 1 k-point): 11 s on 4 vCPUs (AMD EPYC).", "HSE06 single point with band energies, 2 runs (12 atoms, 64 k-points): 25 s (bands at 1 k-point) and 32 s (bands at 4 k-points) on 16 vCPUs (AMD EPYC).", "HSE06 single point, 5 runs: from 20 s (12 atoms, 15 k-points, cell with vacuum) to 4.7 min (36 atoms, 8 k-points, cell with vacuum) on 16 vCPUs (AMD EPYC), summing to 11 min.", "Together these used 13 vCPU-hours.", "These runs were for 5 cuts of its faces together."]}}